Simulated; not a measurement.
{"material": "amorphous Ta₀.₇Ga₀.₃O₂.₂ on 4H-SiC", "family": "amorphous insulators on GaN and silicon carbide", "design": {"channel": "4H-SiC", "host": "Ta", "guest": "Ga", "share": 0.3, "nitrogen": 0}, "what": "one periodic stack of amorphous Ta₀.₇Ga₀.₃O₂.₂ and 4H-SiC(0001), with two interfaces", "formula": "Ga9Ta21C120H24O78Si120", "method": "Quenched from the melt with the learned potential PET-MAD, and partly relaxed in r²SCAN with the channel's inner planes held. The barriers use this stack's line-up, HSE06 edges for the channel, and dielectric-dependent PBE0 edges for the vibrating glass. The channel is two mirrored halves, whose backs are capped with hydrogen and face each other across a gap.", "check_against_measurements": {"summary": "Barriers for holes were compared with 18 photoemission values from three groups, mostly of simple oxides on GaN. A change of insulator within one group's values was 0.63 eV off, against 1.03 eV for predicting no change, but among the metal oxides alone it was hardly better than predicting no change. Barriers for electrons failed the same check (1.6 eV off, no better than no change), and oxynitrides, the interface's own dipole and the other properties are unchecked.", "properties": {"barrier for holes": {"bar": "missed, with an error in a change of 0.63 eV, where 0.5 was allowed and predicting no change gives 1.03", "least_change_taken_as_resolved": "0.65 eV"}}, "failed": {"barrier for electrons": "an error in a change of 1.63 eV, against a bar of 0.50 and 1.60 for predicting no change"}}, "known_limit": "Against 12 measured cases on GaN and SiC, ten of this method's conduction edges were within about 0.8 eV, as often high as low. MgO's was about 3 eV too low, and that of an oxide of Al and Ti 1.5 eV too high. So a change in the barrier for electrons between insulators was no better than predicting none.", "caveats": ["By our own rule, a cell is partly crystallised if its cations' strongest Bragg peak is over half a perfect crystal's. Glassy ones have 0.15 to 0.4 of it, and some lie between.", "The hybrid's gaps of these glasses can miss those of real films by about 2 eV either way. Silica's is 9.9 eV against a measured 8.9 (Afanas'ev and Stesmans, 2000), and MgO's barriers on GaN are 2.3 eV for holes and 0.1 for electrons, against a measured 1.2 and 2.8 (Supardan and colleagues, 2019)."], "quench_ps": 14.1, "partly_crystallised": false, "strongest_bragg_peak_of_the_cations": 0.263, "barriers_ev": {"electrons": 0.791, "holes": 2.125}, "r2scan_gap_at_one_k_point_ev": 2.749, "largest_force_left_ev_angstrom": 0.388, "structure_from_learned_potential": {"lattice_angstrom": [[9.228, 5.328, 0.0], [-9.228, 5.328, 0.0], [0.0, 0.0, 46.717]], "sites_fractional": [["Si", 0.9999, 0.5025, 0.5859], ["Si", 0.1642, 0.8366, 0.5852], ["Si", 0.0004, 0.0046, 0.5854], ["Si", 0.1656, 0.3336, 0.5857], ["Si", 0.3294, 0.6655, 0.5843], ["Si", 0.3351, 0.1747, 0.5881], ["Si", 0.4997, 0.5022, 0.5868], ["Si", 0.6663, 0.8368, 0.5896], ["Si", 0.4945, 0.0002, 0.5871], ["Si", 0.6701, 0.3364, 0.5874], ["Si", 0.8355, 0.6701, 0.5867], ["Si", 0.8355, 0.1717, 0.5871], ["C", 0.1646, 0.6692, 0.572], ["C", 0.3318, 0.0048, 0.5735], ["C", 0.1681, 0.1691, 0.5724], ["C", 0.3326, 0.5004, 0.5726], ["C", 0.4999, 0.8348, 0.5739], ["C", 0.5036, 0.337, 0.5737], ["C", 0.6672, 0.671, 0.5747], ["C", 0.8307, 0.0021, 0.5739], ["C", 0.6652, 0.1665, 0.5744], ["C", 0.8333, 0.5023, 0.5728], ["C", 0.9991, 0.8369, 0.5725], ["C", 0.0002, 0.3359, 0.5726], ["Si", 0.1659, 0.6668, 0.5322], ["Si", 0.3331, 0.0014, 0.533], ["Si", 0.1672, 0.1669, 0.5326], ["Si", 0.3331, 0.4996, 0.5325], ["Si", 0.5008, 0.834, 0.5331], ["Si", 0.5008, 0.3339, 0.5332], ["Si", 0.6667, 0.6678, 0.5335], ["Si", 0.8322, 0.0001, 0.5332], ["Si", 0.6663, 0.1665, 0.5333], ["Si", 0.8329, 0.5002, 0.5327], ["Si", 0.9998, 0.8339, 0.5324], ["Si", 0.9999, 0.3335, 0.5325], ["C", 0.1667, 0.5, 0.5194], ["C", 0.3333, 0.8333, 0.5194], ["C", 0.1667, 1.0, 0.5194], ["C", 0.3333, 0.3333, 0.5194], ["C", 0.5, 0.6667, 0.5194], ["C", 0.5, 0.1667, 0.5194], ["C", 0.6667, 0.5, 0.5194], ["C", 0.8333, 0.8333, 0.5194], ["C", 0.6667, 1.0, 0.5194], ["C", 0.8333, 0.3333, 0.5194], ["C", 0.0, 0.6667, 0.5194], ["C", 0.0, 0.1667, 0.5194], ["Si", 0.1667, 0.5, 0.4788], ["Si", 0.3333, 0.8333, 0.4788], ["Si", 0.1667, 1.0, 0.4788], ["Si", 0.3333, 0.3333, 0.4788], ["Si", 0.5, 0.6667, 0.4788], ["Si", 0.5, 0.1667, 0.4788], ["Si", 0.6667, 0.5, 0.4788], ["Si", 0.8333, 0.8333, 0.4788], ["Si", 0.6667, 1.0, 0.4788], ["Si", 0.8333, 0.3333, 0.4788], ["Si", 0.0, 0.6667, 0.4788], ["Si", 0.0, 0.1667, 0.4788], ["C", 0.1667, 0.6667, 0.4653], ["C", 0.3333, 0.0, 0.4653], ["C", 0.1667, 0.1667, 0.4653], ["C", 0.3333, 0.5, 0.4653], ["C", 0.5, 0.8333, 0.4653], ["C", 0.5, 0.3333, 0.4653], ["C", 0.6667, 0.6667, 0.4653], ["C", 0.8333, 0.0, 0.4653], ["C", 0.6667, 0.1667, 0.4653], ["C", 0.8333, 0.5, 0.4653], ["C", 0.0, 0.8333, 0.4653], ["C", 0.0, 0.3333, 0.4653], ["Si", 0.1667, 0.6667, 0.4249], ["Si", 0.3333, 0.0, 0.4249], ["Si", 0.1667, 0.1667, 0.4249], ["Si", 0.3333, 0.5, 0.4249], ["Si", 0.5, 0.8333, 0.4249], ["Si", 0.5, 0.3333, 0.4249], ["Si", 0.6667, 0.6667, 0.4249], ["Si", 0.8333, 0.0, 0.4249], ["Si", 0.6667, 0.1667, 0.4249], ["Si", 0.8333, 0.5, 0.4249], ["Si", 0.0, 0.8333, 0.4249], ["Si", 0.0, 0.3333, 0.4249], ["C", 1.0, 0.5, 0.4116], ["C", 0.1667, 0.8333, 0.4116], ["C", 0.0, 0.0, 0.4116], ["C", 0.1667, 0.3333, 0.4116], ["C", 0.3333, 0.6667, 0.4116], ["C", 0.3333, 0.1667, 0.4116], ["C", 0.5, 0.5, 0.4116], ["C", 0.6667, 0.8333, 0.4116], ["C", 0.5, 1.0, 0.4116], ["C", 0.6667, 0.3333, 0.4116], ["C", 0.8333, 0.6667, 0.4116], ["C", 0.8333, 0.1667, 0.4116], ["Si", 1.0, 0.5, 0.371], ["Si", 0.1667, 0.8333, 0.371], ["Si", 0.0, 0.0, 0.371], ["Si", 0.1667, 0.3333, 0.371], ["Si", 0.3333, 0.6667, 0.371], ["Si", 0.3333, 0.1667, 0.371], ["Si", 0.5, 0.5, 0.371], ["Si", 0.6667, 0.8333, 0.371], ["Si", 0.5, 1.0, 0.371], ["Si", 0.6667, 0.3333, 0.371], ["Si", 0.8333, 0.6667, 0.371], ["Si", 0.8333, 0.1667, 0.371], ["C", 0.1667, 0.6667, 0.3575], ["C", 0.3333, 0.0, 0.3575], ["C", 0.1667, 0.1667, 0.3575], ["C", 0.3333, 0.5, 0.3575], ["C", 0.5, 0.8333, 0.3575], ["C", 0.5, 0.3333, 0.3575], ["C", 0.6667, 0.6667, 0.3575], ["C", 0.8333, 0.0, 0.3575], ["C", 0.6667, 0.1667, 0.3575], ["C", 0.8333, 0.5, 0.3575], ["C", 0.0, 0.8333, 0.3575], ["C", 0.0, 0.3333, 0.3575], ["H", 0.1667, 0.6667, 0.3346], ["H", 0.3333, 0.0, 0.3346], ["H", 0.1667, 0.1667, 0.3346], ["H", 0.3333, 0.5, 0.3346], ["H", 0.5, 0.8333, 0.3346], ["H", 0.5, 0.3333, 0.3346], ["H", 0.6667, 0.6667, 0.3346], ["H", 0.8333, 0.0, 0.3346], ["H", 0.6667, 0.1667, 0.3346], ["H", 0.8333, 0.5, 0.3346], ["H", 0.0, 0.8333, 0.3346], ["H", 0.0, 0.3333, 0.3346], ["Si", 0.0011, 0.5041, 0.9985], ["Si", 0.1708, 0.8376, 0.9999], ["Si", 0.9973, 0.9994, 0.0016], ["Si", 0.1643, 0.3315, 0.9985], ["Si", 0.3379, 0.6716, 0.9983], ["Si", 0.3359, 0.1706, 0.9985], ["Si", 0.4987, 0.4991, 0.9996], ["Si", 0.6658, 0.8319, 0.0011], ["Si", 0.5034, 0.0014, 0.0001], ["Si", 0.6644, 0.3356, 0.9989], ["Si", 0.8362, 0.6699, 0.0028], ["Si", 0.8329, 0.1651, 0.0007], ["C", 0.1692, 0.6688, 0.0126], ["C", 0.3368, 0.0043, 0.0124], ["C", 0.168, 0.1678, 0.0128], ["C", 0.3316, 0.5, 0.0115], ["C", 0.5006, 0.8348, 0.0142], ["C", 0.4991, 0.3339, 0.0136], ["C", 0.6661, 0.6653, 0.0139], ["C", 0.8313, 0.9992, 0.0148], ["C", 0.6676, 0.17, 0.0126], ["C", 0.8332, 0.4999, 0.0134], ["C", 0.0029, 0.8356, 0.0143], ["C", 0.0004, 0.3357, 0.0124], ["Si", 0.1673, 0.6669, 0.0533], ["Si", 0.334, 0.0009, 0.0534], ["Si", 0.1675, 0.1674, 0.0536], ["Si", 0.3326, 0.4999, 0.0531], ["Si", 0.4997, 0.8336, 0.054], ["Si", 0.4997, 0.3333, 0.0537], ["Si", 0.6662, 0.6661, 0.0542], ["Si", 0.8327, 0.9998, 0.0544], ["Si", 0.6667, 0.1674, 0.0536], ["Si", 0.8332, 0.4994, 0.0538], ["Si", 0.0007, 0.8337, 0.0544], ["Si", 0.0005, 0.3342, 0.0534], ["C", 0.1667, 0.5, 0.0673], ["C", 0.3333, 0.8333, 0.0673], ["C", 0.1667, 1.0, 0.0673], ["C", 0.3333, 0.3333, 0.0673], ["C", 0.5, 0.6667, 0.0673], ["C", 0.5, 0.1667, 0.0673], ["C", 0.6667, 0.5, 0.0673], ["C", 0.8333, 0.8333, 0.0673], ["C", 0.6667, 1.0, 0.0673], ["C", 0.8333, 0.3333, 0.0673], ["C", 0.0, 0.6667, 0.0673], ["C", 0.0, 0.1667, 0.0673], ["Si", 0.1667, 0.5, 0.1078], ["Si", 0.3333, 0.8333, 0.1078], ["Si", 0.1667, 1.0, 0.1078], ["Si", 0.3333, 0.3333, 0.1078], ["Si", 0.5, 0.6667, 0.1078], ["Si", 0.5, 0.1667, 0.1078], ["Si", 0.6667, 0.5, 0.1078], ["Si", 0.8333, 0.8333, 0.1078], ["Si", 0.6667, 1.0, 0.1078], ["Si", 0.8333, 0.3333, 0.1078], ["Si", 0.0, 0.6667, 0.1078], ["Si", 0.0, 0.1667, 0.1078], ["C", 0.1667, 0.6667, 0.1213], ["C", 0.3333, 0.0, 0.1213], ["C", 0.1667, 0.1667, 0.1213], ["C", 0.3333, 0.5, 0.1213], ["C", 0.5, 0.8333, 0.1213], ["C", 0.5, 0.3333, 0.1213], ["C", 0.6667, 0.6667, 0.1213], ["C", 0.8333, 0.0, 0.1213], ["C", 0.6667, 0.1667, 0.1213], ["C", 0.8333, 0.5, 0.1213], ["C", 0.0, 0.8333, 0.1213], ["C", 0.0, 0.3333, 0.1213], ["Si", 0.1667, 0.6667, 0.1617], ["Si", 0.3333, 0.0, 0.1617], ["Si", 0.1667, 0.1667, 0.1617], ["Si", 0.3333, 0.5, 0.1617], ["Si", 0.5, 0.8333, 0.1617], ["Si", 0.5, 0.3333, 0.1617], ["Si", 0.6667, 0.6667, 0.1617], ["Si", 0.8333, 0.0, 0.1617], ["Si", 0.6667, 0.1667, 0.1617], ["Si", 0.8333, 0.5, 0.1617], ["Si", 0.0, 0.8333, 0.1617], ["Si", 0.0, 0.3333, 0.1617], ["C", 1.0, 0.5, 0.175], ["C", 0.1667, 0.8333, 0.175], ["C", 0.0, 0.0, 0.175], ["C", 0.1667, 0.3333, 0.175], ["C", 0.3333, 0.6667, 0.175], ["C", 0.3333, 0.1667, 0.175], ["C", 0.5, 0.5, 0.175], ["C", 0.6667, 0.8333, 0.175], ["C", 0.5, 1.0, 0.175], ["C", 0.6667, 0.3333, 0.175], ["C", 0.8333, 0.6667, 0.175], ["C", 0.8333, 0.1667, 0.175], ["Si", 1.0, 0.5, 0.2156], ["Si", 0.1667, 0.8333, 0.2156], ["Si", 0.0, 0.0, 0.2156], ["Si", 0.1667, 0.3333, 0.2156], ["Si", 0.3333, 0.6667, 0.2156], ["Si", 0.3333, 0.1667, 0.2156], ["Si", 0.5, 0.5, 0.2156], ["Si", 0.6667, 0.8333, 0.2156], ["Si", 0.5, 1.0, 0.2156], ["Si", 0.6667, 0.3333, 0.2156], ["Si", 0.8333, 0.6667, 0.2156], ["Si", 0.8333, 0.1667, 0.2156], ["C", 0.1667, 0.6667, 0.2291], ["C", 0.3333, 0.0, 0.2291], ["C", 0.1667, 0.1667, 0.2291], ["C", 0.3333, 0.5, 0.2291], ["C", 0.5, 0.8333, 0.2291], ["C", 0.5, 0.3333, 0.2291], ["C", 0.6667, 0.6667, 0.2291], ["C", 0.8333, 0.0, 0.2291], ["C", 0.6667, 0.1667, 0.2291], ["C", 0.8333, 0.5, 0.2291], ["C", 0.0, 0.8333, 0.2291], ["C", 0.0, 0.3333, 0.2291], ["H", 0.1667, 0.6667, 0.252], ["H", 0.3333, 0.0, 0.252], ["H", 0.1667, 0.1667, 0.252], ["H", 0.3333, 0.5, 0.252], ["H", 0.5, 0.8333, 0.252], ["H", 0.5, 0.3333, 0.252], ["H", 0.6667, 0.6667, 0.252], ["H", 0.8333, 0.0, 0.252], ["H", 0.6667, 0.1667, 0.252], ["H", 0.8333, 0.5, 0.252], ["H", 0.0, 0.8333, 0.252], ["H", 0.0, 0.3333, 0.252], ["O", 0.9717, 0.8459, 0.6723], ["O", 0.3639, 0.6941, 0.9636], ["O", 0.6848, 0.4034, 0.7854], ["Ta", 0.6641, 0.8604, 0.6672], ["O", 0.2212, 0.9372, 0.8977], ["O", 0.8567, 0.6822, 0.621], ["O", 0.135, 0.7263, 0.7889], ["O", 0.1677, 0.8412, 0.9651], ["O", 0.4858, 0.4963, 0.6213], ["O", 0.4903, 0.6311, 0.8024], ["O", 0.9212, 0.0574, 0.8126], ["Ta", 0.9931, 0.7225, 0.6523], ["O", 0.849, 0.0307, 0.6697], ["O", 0.1776, 0.7508, 0.6692], ["Ta", 0.0881, 0.7111, 0.8287], ["O", 0.1207, 0.9225, 0.8108], ["Ga", 0.7845, 0.359, 0.8125], ["Ta", 0.4209, 0.9835, 0.8838], ["O", 0.3443, 0.2015, 0.6224], ["O", 0.0777, 0.1813, 0.7699], ["O", 0.879, 0.5284, 0.6689], ["O", 0.4465, 0.6252, 0.7254], ["Ta", 0.2544, 0.2832, 0.8628], ["O", 0.6878, 0.9395, 0.9168], ["Ta", 0.0116, 0.1596, 0.6471], ["Ta", 0.3612, 0.3586, 0.65], ["O", 0.6284, 0.2075, 0.7394], ["O", 0.369, 0.0369, 0.8502], ["O", 0.401, 0.8305, 0.9098], ["Ta", 0.5237, 0.8563, 0.9419], ["O", 0.9996, 0.5195, 0.9635], ["O", 0.1728, 0.3951, 0.8752], ["Ta", 0.9625, 0.9305, 0.8305], ["O", 0.6115, 0.4528, 0.9159], ["O", 0.4967, 0.1448, 0.9096], ["Ta", 0.2449, 0.9286, 0.7753], ["O", 0.1221, 0.0867, 0.8581], ["O", 0.3913, 0.2061, 0.729], ["Ta", 0.5549, 0.3309, 0.7547], ["O", 0.7208, 0.927, 0.7725], ["Ga", 0.684, 0.5324, 0.9501], ["O", 0.813, 0.768, 0.8117], ["Ta", 0.0349, 0.8924, 0.8937], ["O", 0.2368, 0.5265, 0.7713], ["O", 0.329, 0.2761, 0.9011], ["O", 0.8854, 0.2063, 0.8545], ["Ta", 0.8815, 0.1209, 0.7757], ["O", 0.633, 0.9477, 0.7048], ["O", 0.1758, 0.1953, 0.6664], ["O", 0.31, 0.6623, 0.6193], ["O", 0.9942, 0.7832, 0.8561], ["O", 0.8552, 0.1926, 0.6223], ["Ga", 0.0182, 0.6863, 0.9486], ["O", 0.8406, 0.1539, 0.9658], ["O", 0.3141, 0.4915, 0.6674], ["Ta", 0.2285, 0.2093, 0.7438], ["O", 0.003, 0.3301, 0.6672], ["O", 0.8507, 0.2593, 0.7912], ["O", 0.347, 0.1837, 0.9629], ["O", 0.9988, 0.0193, 0.6201], ["Ta", 0.4566, 0.2749, 0.9284], ["Ga", 0.6627, 0.7635, 0.7931], ["Ta", 0.328, 0.81, 0.643], ["O", 0.1434, 0.3073, 0.9628], ["O", 0.993, 0.4989, 0.6208], ["O", 0.973, 0.4951, 0.8305], ["O", 0.4041, 0.1052, 0.7892], ["O", 0.1541, 0.9929, 0.7508], ["O", 0.0328, 0.0379, 0.9156], ["O", 0.9548, 0.723, 0.9153], ["Ga", 0.0489, 0.3763, 0.8452], ["O", 0.8447, 0.6749, 0.9668], ["Ga", 0.3276, 0.4608, 0.7966], ["O", 0.3756, 0.3476, 0.7707], ["Ga", 0.4674, 0.1933, 0.8265], ["O", 0.4052, 0.3224, 0.8372], ["O", 0.507, 0.4969, 0.9645], ["Ta", 0.7143, 0.1393, 0.7138], ["O", 0.6545, 0.8222, 0.9664], ["O", 0.4922, 0.3933, 0.6789], ["O", 0.5166, 0.9986, 0.9645], ["O", 0.666, 0.8438, 0.6253], ["Ga", 0.1615, 0.4272, 0.6915], ["Ta", 0.8464, 0.3639, 0.6489], ["O", 0.1592, 0.5653, 0.7145], ["O", 0.9829, 0.002, 0.9672], ["Ta", 0.9874, 0.1509, 0.943], ["O", 0.6961, 0.3376, 0.6223], ["O", 0.1622, 0.3213, 0.6205], ["O", 0.626, 0.4945, 0.733], ["O", 0.9122, 0.1974, 0.9102], ["O", 0.6494, 0.2657, 0.8382], ["O", 0.1888, 0.3564, 0.8237], ["O", 0.6626, 0.7045, 0.6823], ["O", 0.6535, 0.3476, 0.9637], ["O", 0.6034, 0.0117, 0.8705], ["O", 0.8566, 0.9237, 0.8683], ["Ta", 0.3034, 0.6531, 0.7414], ["Ta", 0.7935, 0.0574, 0.8818], ["O", 0.3347, 0.8457, 0.7512], ["O", 0.8764, 0.1738, 0.7345], ["O", 0.1881, 0.3081, 0.7172], ["O", 0.1616, 0.8292, 0.6204], ["O", 0.4649, 0.9815, 0.622], ["Ga", 0.54, 0.5454, 0.7041], ["O", 0.2448, 0.746, 0.8468], ["O", 0.7247, 0.2277, 0.6786], ["O", 0.4657, 0.8128, 0.6671]]}, "structure_after_r2scan": {"lattice_angstrom": [[9.228, 5.328, 0.0], [-9.228, 5.328, 0.0], [0.0, 0.0, 46.717]], "sites_fractional": [["Si", 0.9993, 0.4996, 0.5863], ["Si", 0.1641, 0.8337, 0.5858], ["Si", 0.9991, 0.0011, 0.5854], ["Si", 0.1643, 0.3314, 0.5858], ["Si", 0.3294, 0.6638, 0.5847], ["Si", 0.3339, 0.1711, 0.5876], ["Si", 0.4985, 0.4998, 0.5869], ["Si", 0.6657, 0.8339, 0.589], ["Si", 0.4937, 0.9973, 0.5874], ["Si", 0.6677, 0.3347, 0.5863], ["Si", 0.8352, 0.6673, 0.5869], ["Si", 0.8358, 0.1702, 0.587], ["C", 0.1644, 0.6668, 0.5725], ["C", 0.3313, 0.0021, 0.5737], ["C", 0.1667, 0.1668, 0.5727], ["C", 0.3317, 0.4986, 0.573], ["C", 0.4994, 0.8328, 0.574], ["C", 0.5016, 0.335, 0.5734], ["C", 0.6666, 0.668, 0.5748], ["C", 0.8305, 0.0003, 0.5739], ["C", 0.6645, 0.1644, 0.5746], ["C", 0.8332, 0.5005, 0.5728], ["C", 0.9991, 0.8346, 0.5729], ["C", 0.0, 0.3343, 0.5726], ["Si", 0.1657, 0.6664, 0.5324], ["Si", 0.3329, 0.0007, 0.533], ["Si", 0.1669, 0.1665, 0.5326], ["Si", 0.3328, 0.4994, 0.5326], ["Si", 0.5005, 0.8335, 0.5331], ["Si", 0.5005, 0.3336, 0.533], ["Si", 0.6666, 0.667, 0.5335], ["Si", 0.8321, 0.9998, 0.5331], ["Si", 0.6661, 0.1657, 0.5332], ["Si", 0.8332, 0.5001, 0.5327], ["Si", 0.0, 0.8336, 0.5326], ["Si", 1.0, 0.3334, 0.5325], ["C", 0.1667, 0.5, 0.5194], ["C", 0.3333, 0.8333, 0.5194], ["C", 0.1667, 1.0, 0.5194], ["C", 0.3333, 0.3333, 0.5194], ["C", 0.5, 0.6667, 0.5194], ["C", 0.5, 0.1667, 0.5194], ["C", 0.6667, 0.5, 0.5194], ["C", 0.8333, 0.8333, 0.5194], ["C", 0.6667, 1.0, 0.5194], ["C", 0.8333, 0.3333, 0.5194], ["C", 0.0, 0.6667, 0.5194], ["C", 0.0, 0.1667, 0.5194], ["Si", 0.1667, 0.5, 0.4788], ["Si", 0.3333, 0.8333, 0.4788], ["Si", 0.1667, 1.0, 0.4788], ["Si", 0.3333, 0.3333, 0.4788], ["Si", 0.5, 0.6667, 0.4788], ["Si", 0.5, 0.1667, 0.4788], ["Si", 0.6667, 0.5, 0.4788], ["Si", 0.8333, 0.8333, 0.4788], ["Si", 0.6667, 1.0, 0.4788], ["Si", 0.8333, 0.3333, 0.4788], ["Si", 0.0, 0.6667, 0.4788], ["Si", 0.0, 0.1667, 0.4788], ["C", 0.1667, 0.6667, 0.4653], ["C", 0.3333, 0.0, 0.4653], ["C", 0.1667, 0.1667, 0.4653], ["C", 0.3333, 0.5, 0.4653], ["C", 0.5, 0.8333, 0.4653], ["C", 0.5, 0.3333, 0.4653], ["C", 0.6667, 0.6667, 0.4653], ["C", 0.8333, 0.0, 0.4653], ["C", 0.6667, 0.1667, 0.4653], ["C", 0.8333, 0.5, 0.4653], ["C", 0.0, 0.8333, 0.4653], ["C", 0.0, 0.3333, 0.4653], ["Si", 0.1667, 0.6667, 0.4249], ["Si", 0.3333, 0.0, 0.4249], ["Si", 0.1667, 0.1667, 0.4249], ["Si", 0.3333, 0.5, 0.4249], ["Si", 0.5, 0.8333, 0.4249], ["Si", 0.5, 0.3333, 0.4249], ["Si", 0.6667, 0.6667, 0.4249], ["Si", 0.8333, 0.0, 0.4249], ["Si", 0.6667, 0.1667, 0.4249], ["Si", 0.8333, 0.5, 0.4249], ["Si", 0.0, 0.8333, 0.4249], ["Si", 0.0, 0.3333, 0.4249], ["C", 1.0, 0.5, 0.4116], ["C", 0.1667, 0.8333, 0.4116], ["C", 0.0, 0.0, 0.4116], ["C", 0.1667, 0.3333, 0.4116], ["C", 0.3333, 0.6667, 0.4116], ["C", 0.3333, 0.1667, 0.4116], ["C", 0.5, 0.5, 0.4116], ["C", 0.6667, 0.8333, 0.4116], ["C", 0.5, 1.0, 0.4116], ["C", 0.6667, 0.3333, 0.4116], ["C", 0.8333, 0.6667, 0.4116], ["C", 0.8333, 0.1667, 0.4116], ["Si", 1.0, 0.5, 0.371], ["Si", 0.1667, 0.8333, 0.371], ["Si", 0.0, 0.0, 0.371], ["Si", 0.1667, 0.3333, 0.371], ["Si", 0.3333, 0.6667, 0.371], ["Si", 0.3333, 0.1667, 0.371], ["Si", 0.5, 0.5, 0.371], ["Si", 0.6667, 0.8333, 0.371], ["Si", 0.5, 1.0, 0.371], ["Si", 0.6667, 0.3333, 0.371], ["Si", 0.8333, 0.6667, 0.371], ["Si", 0.8333, 0.1667, 0.371], ["C", 0.1667, 0.6667, 0.3575], ["C", 0.3333, 0.0, 0.3575], ["C", 0.1667, 0.1667, 0.3575], ["C", 0.3333, 0.5, 0.3575], ["C", 0.5, 0.8333, 0.3575], ["C", 0.5, 0.3333, 0.3575], ["C", 0.6667, 0.6667, 0.3575], ["C", 0.8333, 0.0, 0.3575], ["C", 0.6667, 0.1667, 0.3575], ["C", 0.8333, 0.5, 0.3575], ["C", 0.0, 0.8333, 0.3575], ["C", 0.0, 0.3333, 0.3575], ["H", 0.1667, 0.6667, 0.3346], ["H", 0.3333, 0.0, 0.3346], ["H", 0.1667, 0.1667, 0.3346], ["H", 0.3333, 0.5, 0.3346], ["H", 0.5, 0.8333, 0.3346], ["H", 0.5, 0.3333, 0.3346], ["H", 0.6667, 0.6667, 0.3346], ["H", 0.8333, 0.0, 0.3346], ["H", 0.6667, 0.1667, 0.3346], ["H", 0.8333, 0.5, 0.3346], ["H", 0.0, 0.8333, 0.3346], ["H", 0.0, 0.3333, 0.3346], ["Si", 0.9995, 0.5007, 0.9989], ["Si", 0.1682, 0.8339, 0.9997], ["Si", 0.9965, 0.9972, 0.0014], ["Si", 0.1629, 0.3286, 0.9982], ["Si", 0.3359, 0.6677, 0.9993], ["Si", 0.3361, 0.1676, 0.9982], ["Si", 0.4996, 0.4993, 0.9998], ["Si", 0.6654, 0.8303, 0.0016], ["Si", 0.5017, 0.9976, 0.0004], ["Si", 0.6633, 0.3314, 0.9996], ["Si", 0.8328, 0.6659, 0.0026], ["Si", 0.8326, 0.163, 0.0006], ["C", 0.1679, 0.6662, 0.0128], ["C", 0.3352, 0.0009, 0.0123], ["C", 0.1678, 0.1654, 0.0124], ["C", 0.3303, 0.4969, 0.0117], ["C", 0.4994, 0.8321, 0.0145], ["C", 0.4983, 0.3321, 0.0135], ["C", 0.6658, 0.6646, 0.0144], ["C", 0.8314, 0.9979, 0.0147], ["C", 0.6669, 0.1663, 0.0127], ["C", 0.8319, 0.4972, 0.0136], ["C", 0.0007, 0.8327, 0.0139], ["C", 0.9996, 0.3331, 0.0123], ["Si", 0.1671, 0.6665, 0.0534], ["Si", 0.3337, 0.0003, 0.0534], ["Si", 0.1676, 0.167, 0.0533], ["Si", 0.3322, 0.4989, 0.0531], ["Si", 0.4995, 0.8331, 0.0542], ["Si", 0.4994, 0.3329, 0.0536], ["Si", 0.6663, 0.666, 0.0543], ["Si", 0.8327, 0.9995, 0.0544], ["Si", 0.6667, 0.1667, 0.0536], ["Si", 0.8328, 0.4989, 0.0539], ["Si", 0.0002, 0.8333, 0.0541], ["Si", 0.0003, 0.3337, 0.0533], ["C", 0.1667, 0.5, 0.0673], ["C", 0.3333, 0.8333, 0.0673], ["C", 0.1667, 1.0, 0.0673], ["C", 0.3333, 0.3333, 0.0673], ["C", 0.5, 0.6667, 0.0673], ["C", 0.5, 0.1667, 0.0673], ["C", 0.6667, 0.5, 0.0673], ["C", 0.8333, 0.8333, 0.0673], ["C", 0.6667, 1.0, 0.0673], ["C", 0.8333, 0.3333, 0.0673], ["C", 0.0, 0.6667, 0.0673], ["C", 0.0, 0.1667, 0.0673], ["Si", 0.1667, 0.5, 0.1078], ["Si", 0.3333, 0.8333, 0.1078], ["Si", 0.1667, 1.0, 0.1078], ["Si", 0.3333, 0.3333, 0.1078], ["Si", 0.5, 0.6667, 0.1078], ["Si", 0.5, 0.1667, 0.1078], ["Si", 0.6667, 0.5, 0.1078], ["Si", 0.8333, 0.8333, 0.1078], ["Si", 0.6667, 1.0, 0.1078], ["Si", 0.8333, 0.3333, 0.1078], ["Si", 0.0, 0.6667, 0.1078], ["Si", 0.0, 0.1667, 0.1078], ["C", 0.1667, 0.6667, 0.1213], ["C", 0.3333, 0.0, 0.1213], ["C", 0.1667, 0.1667, 0.1213], ["C", 0.3333, 0.5, 0.1213], ["C", 0.5, 0.8333, 0.1213], ["C", 0.5, 0.3333, 0.1213], ["C", 0.6667, 0.6667, 0.1213], ["C", 0.8333, 0.0, 0.1213], ["C", 0.6667, 0.1667, 0.1213], ["C", 0.8333, 0.5, 0.1213], ["C", 0.0, 0.8333, 0.1213], ["C", 0.0, 0.3333, 0.1213], ["Si", 0.1667, 0.6667, 0.1617], ["Si", 0.3333, 0.0, 0.1617], ["Si", 0.1667, 0.1667, 0.1617], ["Si", 0.3333, 0.5, 0.1617], ["Si", 0.5, 0.8333, 0.1617], ["Si", 0.5, 0.3333, 0.1617], ["Si", 0.6667, 0.6667, 0.1617], ["Si", 0.8333, 0.0, 0.1617], ["Si", 0.6667, 0.1667, 0.1617], ["Si", 0.8333, 0.5, 0.1617], ["Si", 0.0, 0.8333, 0.1617], ["Si", 0.0, 0.3333, 0.1617], ["C", 1.0, 0.5, 0.175], ["C", 0.1667, 0.8333, 0.175], ["C", 0.0, 0.0, 0.175], ["C", 0.1667, 0.3333, 0.175], ["C", 0.3333, 0.6667, 0.175], ["C", 0.3333, 0.1667, 0.175], ["C", 0.5, 0.5, 0.175], ["C", 0.6667, 0.8333, 0.175], ["C", 0.5, 1.0, 0.175], ["C", 0.6667, 0.3333, 0.175], ["C", 0.8333, 0.6667, 0.175], ["C", 0.8333, 0.1667, 0.175], ["Si", 1.0, 0.5, 0.2156], ["Si", 0.1667, 0.8333, 0.2156], ["Si", 0.0, 0.0, 0.2156], ["Si", 0.1667, 0.3333, 0.2156], ["Si", 0.3333, 0.6667, 0.2156], ["Si", 0.3333, 0.1667, 0.2156], ["Si", 0.5, 0.5, 0.2156], ["Si", 0.6667, 0.8333, 0.2156], ["Si", 0.5, 1.0, 0.2156], ["Si", 0.6667, 0.3333, 0.2156], ["Si", 0.8333, 0.6667, 0.2156], ["Si", 0.8333, 0.1667, 0.2156], ["C", 0.1667, 0.6667, 0.2291], ["C", 0.3333, 0.0, 0.2291], ["C", 0.1667, 0.1667, 0.2291], ["C", 0.3333, 0.5, 0.2291], ["C", 0.5, 0.8333, 0.2291], ["C", 0.5, 0.3333, 0.2291], ["C", 0.6667, 0.6667, 0.2291], ["C", 0.8333, 0.0, 0.2291], ["C", 0.6667, 0.1667, 0.2291], ["C", 0.8333, 0.5, 0.2291], ["C", 0.0, 0.8333, 0.2291], ["C", 0.0, 0.3333, 0.2291], ["H", 0.1667, 0.6667, 0.252], ["H", 0.3333, 0.0, 0.252], ["H", 0.1667, 0.1667, 0.252], ["H", 0.3333, 0.5, 0.252], ["H", 0.5, 0.8333, 0.252], ["H", 0.5, 0.3333, 0.252], ["H", 0.6667, 0.6667, 0.252], ["H", 0.8333, 0.0, 0.252], ["H", 0.6667, 0.1667, 0.252], ["H", 0.8333, 0.5, 0.252], ["H", 0.0, 0.8333, 0.252], ["H", 0.0, 0.3333, 0.252], ["O", 0.9716, 0.8304, 0.6731], ["O", 0.3603, 0.6859, 0.9643], ["O", 0.7137, 0.3573, 0.7815], ["Ta", 0.6608, 0.8435, 0.6664], ["O", 0.2138, 0.9176, 0.8979], ["O", 0.8565, 0.6755, 0.6213], ["O", 0.1746, 0.6805, 0.7977], ["O", 0.1616, 0.8334, 0.965], ["O", 0.4833, 0.4918, 0.6217], ["O", 0.4812, 0.6082, 0.7889], ["O", 0.9425, 0.0227, 0.8108], ["Ta", 0.991, 0.7067, 0.6526], ["O", 0.847, 0.0223, 0.6693], ["O", 0.174, 0.7317, 0.6692], ["Ta", 0.106, 0.6827, 0.8347], ["O", 0.1054, 0.8533, 0.811], ["Ga", 0.8144, 0.3256, 0.8112], ["Ta", 0.4056, 0.9476, 0.8818], ["O", 0.3422, 0.1943, 0.6221], ["O", 0.1073, 0.1249, 0.7688], ["O", 0.8692, 0.5124, 0.6693], ["O", 0.4729, 0.5867, 0.7283], ["Ta", 0.2667, 0.2328, 0.8606], ["O", 0.6722, 0.9018, 0.9149], ["Ta", 0.0158, 0.1556, 0.6468], ["Ta", 0.3638, 0.3493, 0.6498], ["O", 0.7097, 0.2192, 0.7295], ["O", 0.3853, 0.0796, 0.8566], ["O", 0.3923, 0.811, 0.9109], ["Ta", 0.5159, 0.8436, 0.9429], ["O", 0.9972, 0.5126, 0.964], ["O", 0.1677, 0.3196, 0.8772], ["Ta", 0.9501, 0.8806, 0.8303], ["O", 0.6129, 0.4241, 0.9161], ["O", 0.5007, 0.1042, 0.911], ["Ta", 0.2684, 0.8774, 0.7798], ["O", 0.1181, 0.0407, 0.8564], ["O", 0.4362, 0.1676, 0.7286], ["Ta", 0.6123, 0.3093, 0.747], ["O", 0.7477, 0.9147, 0.7701], ["Ga", 0.6741, 0.5167, 0.9497], ["O", 0.7885, 0.7276, 0.8121], ["Ta", 0.0279, 0.876, 0.8938], ["O", 0.2347, 0.4332, 0.7728], ["O", 0.345, 0.2414, 0.8988], ["O", 0.8791, 0.163, 0.8531], ["Ta", 0.9199, 0.1002, 0.7727], ["O", 0.6578, 0.9448, 0.7044], ["O", 0.1751, 0.1782, 0.6655], ["O", 0.3139, 0.6599, 0.62], ["O", 0.9897, 0.7434, 0.8574], ["O", 0.8585, 0.1932, 0.6225], ["Ga", 0.0107, 0.6768, 0.9492], ["O", 0.8412, 0.1511, 0.9655], ["O", 0.3012, 0.4632, 0.6694], ["Ta", 0.2697, 0.1687, 0.7446], ["O", 0.9866, 0.2943, 0.6774], ["O", 0.8995, 0.2419, 0.791], ["O", 0.3503, 0.1746, 0.9626], ["O", 0.9956, 0.013, 0.6204], ["Ta", 0.4664, 0.2406, 0.928], ["Ga", 0.6644, 0.7454, 0.7888], ["Ta", 0.3294, 0.8049, 0.6439], ["O", 0.1393, 0.303, 0.9624], ["O", 0.9908, 0.4912, 0.6215], ["O", 0.9993, 0.4674, 0.8354], ["O", 0.4174, 0.0404, 0.7967], ["O", 0.2023, 0.9538, 0.7522], ["O", 0.0247, 0.0234, 0.9145], ["O", 0.9447, 0.7084, 0.9158], ["Ga", 0.0537, 0.3249, 0.8472], ["O", 0.8359, 0.6627, 0.9666], ["Ga", 0.3526, 0.401, 0.7987], ["O", 0.4164, 0.3079, 0.7697], ["Ga", 0.4959, 0.1845, 0.8259], ["O", 0.4182, 0.3109, 0.8292], ["O", 0.5113, 0.5045, 0.965], ["Ta", 0.7883, 0.1376, 0.7036], ["O", 0.6551, 0.8234, 0.967], ["O", 0.499, 0.3768, 0.6774], ["O", 0.5134, 0.991, 0.9648], ["O", 0.6655, 0.8375, 0.6247], ["Ga", 0.1689, 0.3866, 0.6984], ["Ta", 0.8286, 0.3496, 0.6473], ["O", 0.1888, 0.5284, 0.7227], ["O", 0.9827, 0.0001, 0.9667], ["Ta", 0.9847, 0.1448, 0.9424], ["O", 0.6873, 0.3367, 0.6216], ["O", 0.1565, 0.3175, 0.6212], ["O", 0.6708, 0.4802, 0.7284], ["O", 0.8884, 0.1667, 0.9094], ["O", 0.678, 0.2592, 0.8373], ["O", 0.2008, 0.3198, 0.8263], ["O", 0.6629, 0.6875, 0.6805], ["O", 0.6507, 0.3363, 0.9643], ["O", 0.5902, 0.9782, 0.8683], ["O", 0.8502, 0.8877, 0.8675], ["Ta", 0.333, 0.5968, 0.7504], ["Ta", 0.779, 0.0196, 0.8816], ["O", 0.3604, 0.7909, 0.7588], ["O", 0.9217, 0.1501, 0.7327], ["O", 0.2282, 0.2701, 0.7183], ["O", 0.1621, 0.8224, 0.6213], ["O", 0.4646, 0.9752, 0.6223], ["Ga", 0.5656, 0.5264, 0.7035], ["O", 0.2728, 0.7705, 0.8552], ["O", 0.709, 0.1952, 0.6715], ["O", 0.4673, 0.8046, 0.6683]]}, "definitions": "The barrier for holes is the channel's valence edge less the insulator's, and that for electrons is the insulator's conduction edge less the channel's. By our own rule, the glass's valence edge passes over one filled level for every 20 anions, which in oxides usually puts it 0.2 to 0.7 eV under the highest, and with nitrogen can put it further. Its conduction edge passes over up to as many empty levels that are spread over fewer than ten atoms.", "run_times": ["r²SCAN and HSE06 on the channel's crystal (8 atoms): 8 s on 16 vCPUs (Intel Xeon).", "melt, quench and vibrations of the glass with PET-MAD, 6 runs (96 atoms): 1,334 to 1,470 s each on 4 vCPUs (AMD EPYC).", "r²SCAN relaxation of the glass in the DFT code, 6 runs (96 atoms): 262 to 1,346 s each on 16 vCPUs (Intel Xeon).", "levels of the glass in the DFT code, once with HSE06 and twice with dielectric-dependent PBE0, 6 runs (96 atoms): 199 to 404 s each on 16 vCPUs (AMD EPYC).", "melt and quench of the insulator on the channel with PET-MAD, 10 runs (276 atoms): 1,074 to 2,753 s each on 16 vCPUs (AMD EPYC).", "r²SCAN relaxation of the stack in the DFT code, 10 runs (372 atoms): 170 to 690 s each on 16 vCPUs (AMD EPYC, Intel Xeon)."]}